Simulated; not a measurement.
{"formula": "SrCaCoO4", "space_group": "P-1", "property": "Bader charges", "method": {"name": "r²SCAN+U (U = 2.3 eV on Co), with Bader's analysis of the density", "program": "our DFT code", "known_error": "In our tests on over 100 crystals, our DFT code's and VASP's mean charges of an element differed by 0.01 e in the median, and by about 0.3 e at most, in perchlorates, where our DFT code's match a calculation with all the electrons."}, "notes": ["Sites are numbered by element in the order of the structure's list, and are given only where an element's atoms differ by 0.05 e or more.", "A Bader charge is not an oxidation state: in a salt it's usually smaller, and in an alloy it also counts how the atoms share the space.", "Our own script averages the atoms' charges, and gives any maximum of the density on a bond between two like atoms of a non-metal or metalloid to those atoms.", "The remaining notes are on the crystal's structure and ground state.", "In our tests on oxides, the gap in r²SCAN with a U missed measured ones by 0.5 eV on average, and was about as often too wide as too narrow.", "r²SCAN+U can choose the wrong magnetic order, or give one to a crystal that really has none."], "structure": {"cell": {"a": 5.62, "b": 5.678, "c": 6.803, "alpha": 91, "beta": 108.06, "gamma": 93.58}, "sites": [["Sr", "2i", 0.2287, 0.24, 0.4358], ["Ca", "2i", 0.3047, 0.228, 0.9599], ["Co", "2i", 0.244, 0.7473, 0.1842], ["O", "2i", 0.0456, 0.7659, 0.3431], ["O", "2i", 0.0586, 0.7653, 0.9241], ["O", "2i", 0.4549, 0.5137, 0.2317], ["O", "2i", 0.4764, 0.9944, 0.241]], "relaxed_in": "r²SCAN+U (U = 2.3 eV on Co)", "starting_structure": "a calculated one from the Alexandria database"}, "values": {"mean_charges_e": {"Sr": 1.64, "Ca": 1.58, "Co": 1.65, "O": -1.22}, "charges_of_unlike_sites_e": {"O1": -1.23, "O2": -1.17, "O3": -1.25, "O4": -1.23}, "mean_basin_volumes_Å3": {"Sr": 17.3, "Ca": 11.9, "Co": 8.6, "O": 16.3}}, "ground_state": {"method": "r²SCAN+U", "program": "our DFT code", "energy_above_hull_meV_per_atom": 92, "magnetic_order": "antiferromagnetic"}, "notes_on_the_results": {"notes": ["The remaining notes are on the crystal's structure and ground state.", "The crystal's relaxation began in space group P2_1/m with 14 atoms in the primitive cell, and didn't keep that symmetry."]}, "run_times": {"this_property": ["Our DFT code, r²SCAN+U single point with Bader charges (28 atoms, 96 k-points, spin-polarised): 67 s on 16 vCPUs (AMD EPYC)."]}}